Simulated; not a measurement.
{"formula": "C32H34N2O2S2", "space_group": "P-1", "property": "effective masses", "method": {"name": "r²SCAN+rVV10 without spin–orbit coupling or phonons, as the bare bands' conductivity masses, averaged over each edge's carriers at 300 K", "program": "The DFT code and BoltzTraP2 26.3.1"}, "notes": ["A carrier's mass is the harmonic mean over directions.", "The distance to the next band is the least at one k-point, among the states within 0.1 eV of the edge.", "A density-of-states mass gives the effective density of states at 300 K, and can lie under the conductivity mass where a band isn't parabolic.", "Values are capped at 50 mₑ. A heavier mass is only rough, and the interpolation's noise can make it far too light.", "Coordinates of k are in the reciprocal axes of the conventional cell."], "caution": "Some of these results are doubtful; see the notes after them.", "structure": {"cell": {"a": 5.059, "b": 8.19, "c": 15.51, "alpha": 83.22, "beta": 89.45, "gamma": 85.18}, "sites": [["C", "2i", 0.0478, 0.2015, 0.2791], ["C", "2i", 0.0878, 0.4877, 0.534], ["C", "2i", 0.07, 0.3533, 0.2284], ["C", "2i", 0.1114, 0.3307, 0.5946], ["C", "2i", 0.2046, 0.1538, 0.352], ["C", "2i", 0.2081, 0.6762, 0.0275], ["C", "2i", 0.2616, 0.9288, 0.9195], ["C", "2i", 0.2461, 0.4614, 0.2508], ["C", "2i", 0.2959, 0.1655, 0.7973], ["C", "2i", 0.2777, 0.5859, 0.5639], ["C", "2i", 0.3839, 0.7605, 0.9588], ["C", "2i", 0.4035, 0.498, 0.6363], ["C", "2i", 0.3861, 0.2603, 0.3742], ["C", "2i", 0.4251, 0.201, 0.7087], ["C", "2i", 0.4266, 1.0062, 0.8455], ["C", "2i", 0.4058, 0.4173, 0.3249], ["H", "2i", 0.0546, 0.6128, 0.8286], ["H", "2i", 0.0962, 0.88, 0.7378], ["H", "2i", 0.0166, 0.6568, 0], ["H", "2i", 0.063, 0.9145, 0.895], ["H", "2i", 0.0848, 0.1524, 0.7872], ["H", "2i", 0.1821, 0.0371, 0.3908], ["H", "2i", 0.1682, 0.7519, 0.0805], ["H", "2i", 0.2322, 1.0111, 0.9702], ["H", "2i", 0.2601, 0.5792, 0.2119], ["H", "2i", 0.3063, 0.2696, 0.8352], ["H", "2i", 0.2988, 0.556, 0.0554], ["H", "2i", 0.4236, 0.6826, 0.9065], ["H", "2i", 0.4072, 0.0958, 0.6724], ["H", "2i", 0.3631, 0.7852, 0.2858], ["H", "2i", 0.3784, 0.9714, 0.1301], ["H", "2i", 0.4679, 0.916, 0.7992], ["H", "2i", 0.4221, 0.2261, 0.0132], ["O", "2i", 0.0121, 0.7909, 0.4071], ["N", "2i", 0.305, 0.3447, 0.655], ["S", "2i", 0.3964, 0.7781, 0.5382]], "relaxed_in": "r²SCAN+rVV10", "starting_structure": "a measured one from the Crystallography Open Database"}, "values": {"electron_mass_mₑ": 3.0, "electron_masses_by_direction_mₑ": {"along a": 1.0, "at 5° from b": "over 50", "normal to the ab plane": "over 50"}, "electron_density_of_states_mass_mₑ": 5.8, "effective_density_of_conduction_states_at_300_K_per_cm3": 3.5e+20, "conduction_bottom_at": "zone-boundary point k = (0.5, 0.5, 0.5)", "distance_to_the_next_conduction_band_eV": 2.1, "hole_mass_mₑ": 6.1, "hole_masses_by_direction_mₑ": {"at 16° from a": 2.9, "at 17° from the normal to the ac plane": 6.7, "normal to the ab plane": "over 50"}, "hole_density_of_states_mass_mₑ": 4.8, "effective_density_of_valence_states_at_300_K_per_cm3": 2.7e+20, "valence_top_at": "zone-boundary point k = (0, 0.5, 0.5)", "distance_to_the_next_valence_band_eV": 0.65}, "ground_state": {"method": "r²SCAN+rVV10", "program": "dft", "energy_above_hull_meV_per_atom": 140, "magnetic_order": "none"}, "notes_on_the_results": {"notes": ["Electrons, whose edge lies at the zone-boundary point k = (0.5, 0.5, 0.5): 1.00 mₑ along a, 370 at 5° from b and 16000 normal to the ab plane, with a harmonic mean of 2.98. Their density-of-states mass, with all bands and valleys, is 5.81 mₑ. At the edge's own wavevector, the next band lies 2.20 eV higher. Among the states within 0.1 eV of the edge, that vertical distance falls to about 2.10 eV.", "Holes, whose edge lies at the zone-boundary point k = (0, 0.5, 0.5): 2.92 mₑ at 16° from a, 6.74 at 17° from the normal to the ac plane and 1200 normal to the ab plane, with a harmonic mean of 6.10. Their density-of-states mass, with all bands and valleys, is 4.82 mₑ. At the edge's own wavevector, the next band lies 0.85 eV lower. Among the states within 0.1 eV of the edge, that vertical distance falls to about 0.65 eV.", "The gap of these bands, 0.66 eV, is well under HSE06's with spin–orbit coupling, 1.11, so their edges may be other states than the real ones, or have other shapes.", "The remaining notes are on the crystal's structure and ground state.", "Its volume ends 6% smaller than in the measured structure from which it began. The calculation leaves out thermal and zero-point expansion.", "In our tests on crystals of molecules, so narrow a gap in r²SCAN+rVV10 was typically 25 to 40% narrower than HSE06's, which may itself be too narrow."], "on_the_method": {"known_error": "We have no test on crystals of molecules or on bands as narrow as its holes', whose masses depend strongly on the functional, and whose real carriers often hop as small polarons."}}, "run_times": {"this_property": ["r²SCAN+rVV10 single point with band energies, 6 runs (72 atoms, 36 k-points): from 23 s (bands at 1 k-point) to 2.1 min (bands at 320 k-points) on 16 vCPUs (Intel Xeon), summing to 7.3 min.", "BoltzTraP2, band interpolation and Boltzmann transport (72 atoms, 2 bands, 557 irreducible k-points): 3 s on 4 vCPUs (Intel Xeon).", "Together these used 2.0 vCPU-hours."]}}